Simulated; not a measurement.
{"formula": "Dy2S3", "space_group": "Pnma", "property": "relaxed structure and ground state", "method": {"name": "r²SCAN0", "program": "our DFT code", "in_general": "The crystal is relaxed with density functional theory in our DFT code, a plane-wave PAW code, using r²SCAN0, a hybrid of r²SCAN with a quarter of exact exchange, with spin. DFT starts from a learned potential's guess (PET-MAD or PET-OMat) where that lies near the starting structure, and from the starting structure too where the guess goes far. A few collinear magnetic orders are tried wherever a moment survives, and the relaxation keeps the starting symmetry unless such an order lowers it. All this is at 0 K, for perfectly ordered crystals, without zero-point energy, spin–orbit coupling, a Hubbard U or long-range dispersion forces. Here r²SCAN relaxes each crystal first and searches its magnetic orders. r²SCAN0 then relaxes it again on a coarser k-mesh, and its energy is corrected to the usual mesh by the change that r²SCAN shows between the two. In HSE06, where we tested it, that leaves an error of about 2 meV per atom in an insulator, and up to 20 in a metal. Where both functionals give a crystal no moments and a gap of over 0.15 eV, and r²SCAN shows that the coarser mesh displaces its structure, that is corrected in the same way.", "caveats": ["Holding 4f in the core can leave false steps in formation energy against La and Lu, which keep it in the valence. We haven't measured them in r²SCAN0. A frozen 4f shell overstates the lanthanides' contraction. In our r²SCAN tests against measured cells, insulators' volumes were typically 2% too large with Pr or Nd and 1 to 2% too small with Dy to Tm, against 0.5% too large with Y, La or Lu.", "Our PAW files hold the 4f electrons of Dy in the core, as those of a trivalent ion, so its 4f moments and levels are left out unless a method treats that shell by name."]}, "notes": ["Dy is calculated as trivalent, with its 4f electrons held in the core, so their moment and levels are left out. Its PAW file is pslibrary's, regenerated by Quantum ESPRESSO 7.5's atomic code with an added f projector that was set by agreement with VASP.", "Holding 4f in the core can leave false steps in formation energy against La and Lu, which keep it in the valence. We haven't measured them in r²SCAN0. A frozen 4f shell overstates the lanthanides' contraction. In our r²SCAN tests against measured cells, insulators' volumes were typically 2% too large with Pr or Nd and 1 to 2% too small with Dy to Tm, against 0.5% too large with Y, La or Lu."], "structure": {"cell": {"a": 7.288, "b": 3.87, "c": 15.128}, "sites": [["Dy", "4c", 0.1397, 0.25, 0.2048], ["Dy", "4c", 0.2664, 0.25, 0.9575], ["S", "4c", 0.0107, 0.25, 0.3927], ["S", "4c", 0.1517, 0.25, 0.7817], ["S", "4c", 0.377, 0.25, 0.5679]], "relaxed_in": "r²SCAN0", "starting_structure": "a measured one from the Crystallography Open Database", "before_relaxation": {"space_group": "Pnma", "cell": {"a": 7.284, "b": 3.881, "c": 15.143}, "sites": [["Dy", "4c", 0.1406, 0.25, 0.2043], ["Dy", "4c", 0.2669, 0.25, 0.9571], ["S", "4c", 0.0093, 0.25, 0.3921], ["S", "4c", 0.1499, 0.25, 0.7816], ["S", "4c", 0.3754, 0.25, 0.567]]}}, "values": {"volume_Å3_per_atom": 21.33, "density_g_per_cm3": 6.56, "formation_energy_eV_per_atom": -2.496, "band_gap_eV": 2.36, "least_direct_gap_eV": 2.4, "magnetic_order_without_4f_moments": "none"}, "measured": ["Measured at an unlisted temperature: a = 7.284 Å, b = 3.881 Å and c = 15.143 Å (Meetsma et al., Acta Crystallographica C, 1991; COD 2000171). The relaxed volume is 0.3% smaller. In the measured cell, the relaxed fractional coordinates put every atom within 0.02 Å of its measured place."], "notes_on_the_results": {"notes": ["Relaxed Dy₂S₃: space group Pnma, 20 atoms in the primitive cell, 21.33 Å³ per atom, 6.56 g/cm³", "Neighbours: Dy1 has 8 S at 2.72 to 3.08 Å. Dy2 has 7 S at 2.71 to 2.88 Å. S1 has 5 Dy at 2.71 to 3.08 Å. S2 has 5 Dy (2 at 2.72, 1 at 2.79 and 2 at 2.88 Å). S3 has 5 Dy (2 at 2.76, 2 at 2.84 and 1 at 2.86 Å). The shortest Dy–Dy distance is 3.85 Å.", "Formation energy: −2.496 eV per atom, from hcp Dy (space group P6_3/mmc, with weak ferromagnetic 5d moments in r²SCAN0) and orthorhombic S₈ (space group Fddd).", "Magnetism: no moments. Dy's 4f moment is left out, since its 4f electrons are held in the core.", "r²SCAN had relaxed the crystal to 21.45 Å³ per atom.", "Band gap (r²SCAN0): 2.36 eV, indirect, from a point near k = (0.4, 0, 0) to Γ. The least direct gap is 2.40 eV, at Γ. On this structure r²SCAN's gap is 1.02 eV, and its least direct gap is 1.06 eV. Here k is in the reciprocal axes of the conventional cell."]}, "run_times": {"this_calculation": ["The learned potential PET-OMat, first guess at the structure, which DFT may not use (20 atoms): 9 s on 4 vCPUs (Intel Xeon).", "Our DFT code, r²SCAN single point, 4 runs (20 atoms): from 19 s (18 k-points) to 46 s (96 k-points) on 4 vCPUs (Intel Xeon), summing to 2.3 min.", "Our DFT code, r²SCAN relaxation (20 atoms, 24 k-points, 5 steps): 10 s on 16 vCPUs (Intel Xeon).", "Our DFT code, r²SCAN0 relaxation (20 atoms, 18 k-points, 4 steps): 3.6 min on 16 vCPUs (AMD EPYC).", "Our DFT code, r²SCAN single point with band energies, 2 runs (20 atoms, 24 k-points): 8 s (bands at 57 k-points) and 9 s (bands at 23 k-points) on 16 vCPUs.", "Our DFT code, r²SCAN single point with band energies (20 atoms, 24 k-points, bands at 7 k-points): 26 s on 4 vCPUs (Intel Xeon).", "Our DFT code, r²SCAN0 single point with band energies (20 atoms, 32 k-points, bands at 2 k-points): 67 s on 32 vCPUs (AMD EPYC).", "Together these used 1.9 vCPU-hours."]}}